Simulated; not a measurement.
{"formula": "LiVMoO4Cl", "space_group": "P2_1/m", "property": "band gap", "method": {"name": "HSE06, without phonons or spin–orbit coupling", "program": "dft", "known_error": "In our tests on seven magnetic oxides of Ti or V, HSE06's gap was 0.9 to 2.2 eV wider than the measured one."}, "notes": ["Whether the gap is direct is judged in the zone of the magnetic cell, which is twice as large as the crystal's primitive cell and folds its bands.", "HSE06 can hold up moments and open a false gap in a compound that is really a metal, as many with one d electron or a mixed valence are.", "The remaining notes are on the crystal's structure and ground state.", "r²SCAN+U can choose the wrong magnetic order, or give one to a crystal that really has none."], "structure": {"cell": {"a": 4.999, "b": 6.979, "c": 6.961, "beta": 91.5}, "sites": [["Li", "2a", 0, 0, 0], ["V", "2e", 0.3047, 0.25, 0.2457], ["Mo", "2e", 0.502, 0.25, 0.7602], ["O", "2e", 0.2512, 0.25, 0.9432], ["O", "2e", 0.3408, 0.25, 0.5347], ["O", "4f", 0.2925, 0.5429, 0.2123], ["Cl", "2e", 0.8031, 0.25, 0.2309]], "relaxed_in": "r²SCAN+U (U = 1 eV on V and 2.7 eV on Mo)", "starting_structure": "a calculated one from the Open Quantum Materials Database"}, "values": {"band_gap_eV": 1.98, "gap_type": "direct", "least_direct_gap_eV": 1.98, "sizes_of_the_largest_moments_within_atomic_spheres_μB": {"V": 2.08}}, "ground_state": {"method": "r²SCAN+U", "program": "dft", "energy_above_hull_meV_per_atom": 125, "band_gap_eV": 1.25, "magnetic_order": "antiferromagnetic"}, "run_times": {"this_property": ["HSE06 single point with band energies (32 atoms, 3×3×3 k-mesh, bands at 7 k-points, spin-polarised): 3.5 min on 16 vCPUs (Intel Xeon)."]}}